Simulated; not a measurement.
{"formula": "Sr4CoMn2O9", "space_group": "P1", "property": "band gap", "method": {"name": "HSE06, without phonons or spin–orbit coupling", "program": "dft", "known_error": "In our tests on 44 magnetic insulators of 3d metals, HSE06 missed the measured gap, mostly an edge of absorption, by 0.7 eV on average, and was usually too wide."}, "notes": ["The least direct gap is taken within one spin.", "Excitations within a partly filled d shell can absorb light far below this gap.", "Coordinates of k are in the reciprocal axes of the conventional cell.", "The remaining notes are on the crystal's structure and ground state.", "r²SCAN+U can choose the wrong magnetic order, or give one to a crystal that really has none.", "With a U, an order of the d orbitals can distort a crystal far more than it really does."], "caution": "The crystal's structure or ground state is in some doubt; see the notes after the results.", "structure": {"cell": {"a": 7.796, "b": 9.582, "c": 9.584, "alpha": 60.03, "beta": 89.94, "gamma": 89.97}, "sites": [["Sr", "1a", 0, 0, 0], ["Sr", "1a", 0.0004, 0.2844, 0.3549], ["Sr", "1a", 0.2467, 0.974, 0.3633], ["Sr", "1a", 0.249, 0.6487, 0.0162], ["Sr", "1a", 0.2498, 0.3028, 0.6912], ["Sr", "1a", 0.4962, 0.3105, 0.3807], ["Sr", "1a", 0.4962, 0.9505, 0.025], ["Sr", "1a", 0.4976, 0.6658, 0.6656], ["Sr", "1a", 0.7473, 0.3346, 0.691], ["Sr", "1a", 0.7482, 0.618, 0.0471], ["Sr", "1a", 0.7499, 0.974, 0.3326], ["Sr", "1a", 0.9992, 0.6418, 0.7141], ["Co", "1a", 0.5089, 0.3069, 0.0285], ["Co", "1a", 0.746, 0.9807, 0.6897], ["Co", "1a", 0.9878, 0.637, 0.3573], ["Mn", "1a", 0.0851, 0.9755, 0.6894], ["Mn", "1a", 0.1736, 0.3095, 0.0222], ["Mn", "1a", 0.323, 0.6429, 0.3564], ["Mn", "1a", 0.4114, 0.9748, 0.6903], ["Mn", "1a", 0.6531, 0.6427, 0.3564], ["Mn", "1a", 0.8435, 0.3089, 0.0227], ["O", "1a", 0.0064, 0.4562, 0.0392], ["O", "1a", 0.0066, 0.1459, 0.17], ["O", "1a", 0.0066, 0.3251, 0.8597], ["O", "1a", 0.1857, 0.4796, 0.371], ["O", "1a", 0.1861, 0.6582, 0.504], ["O", "1a", 0.1871, 0.7914, 0.1935], ["O", "1a", 0.2479, 0.9757, 0.8414], ["O", "1a", 0.249, 0.1273, 0.5382], ["O", "1a", 0.2487, 0.824, 0.6898], ["O", "1a", 0.3098, 0.472, 0.8739], ["O", "1a", 0.3105, 0.1615, 0.0072], ["O", "1a", 0.3108, 0.2952, 0.1854], ["O", "1a", 0.49, 0.4953, 0.5197], ["O", "1a", 0.4903, 0.6258, 0.2096], ["O", "1a", 0.4902, 0.8055, 0.3403], ["O", "1a", 0.548, 0.8111, 0.8464], ["O", "1a", 0.5497, 0.1315, 0.6984], ["O", "1a", 0.5508, 0.9821, 0.5276], ["O", "1a", 0.7047, 0.2932, 0.1903], ["O", "1a", 0.7057, 0.1579, 0.0067], ["O", "1a", 0.7056, 0.4753, 0.8719], ["O", "1a", 0.7909, 0.6586, 0.5073], ["O", "1a", 0.7914, 0.7935, 0.19], ["O", "1a", 0.7919, 0.4749, 0.3724], ["O", "1a", 0.9449, 0.1382, 0.6816], ["O", "1a", 0.946, 0.8205, 0.8515], ["O", "1a", 0.9489, 0.9676, 0.5335]], "relaxed_in": "r²SCAN+U (U = 2.3 eV on Co and 1.7 eV on Mn)", "starting_structure": "a calculated one from the Materials Project"}, "values": {"band_gap_eV": 3.52, "gap_type": "indirect", "valence_top_at": "zone-boundary point k = (0.5, 0, 0.5)", "conduction_bottom_at": "Γ", "least_direct_gap_eV": 3.59, "least_direct_gap_at": "zone-boundary point k = (0.5, 0, 0.5)", "sizes_of_the_largest_moments_within_atomic_spheres_μB": {"Co": 2.62, "Mn": 2.57}}, "ground_state": {"method": "r²SCAN+U", "program": "dft", "energy_above_hull_meV_per_atom": 0, "band_gap_eV": 2.53, "magnetic_order": "ferrimagnetic", "kind_of_order_is_decided_in_this_method": false}, "notes_on_the_results": {"notes": ["Both edges belong to the minority spin.", "The remaining notes are on the crystal's structure and ground state.", "The crystal's structure is within 0.1 Å of space group C2.", "The crystal's relaxation began in space group P321 with 48 atoms in the primitive cell, and didn't keep that symmetry.", "The magnetic order is undecided, since the lowest states are too close to rank with confidence."]}, "run_times": {"this_property": ["HSE06 single point with band energies (48 atoms, 18 k-points, bands at 7 k-points, spin-polarised): 6.8 min on 32 vCPUs (AMD EPYC)."]}}